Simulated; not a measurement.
{"formula": "Fe5Ga3Ge2", "space_group": "Cmcm", "property": "orbital make-up of the electronic states", "method": {"name": "r²SCAN, with Löwdin's projections of the states", "program": "our DFT code", "known_error": "In our tests on 61 crystals, our DFT code and VASP agreed within 0.05 eV on a centre and 1 point on a share nine times in ten, but another choice of orbitals often changes a share by 10 to 60% of itself, and typically moves a centre by 0.1 eV, or by 0.3 for an early metal's d and 0.7 for a metal's p."}, "notes": ["Our DFT code projects the states on free atoms' orbitals, made orthogonal by Löwdin's method, and our own script averages over energy, so counts and shares are approximate.", "A shell's centre is the mean energy of the middle 80% of its filled states, over all its element's atoms, and its marks are the means around their 10% and 90% points. Its count includes its share of the bonds, so a formally empty shell has one too.", "Energies are from the Fermi level, and states are counted down to −12 eV, or −17 for Ga 4s, Ga 4p, Ge 4s and Ge 4p. A shell may have gaps between its marks, so its centre is a mean and needn't be a level. Weight in a distant band can pull a mark far out, and the centre too.", "Densities of states are of both spins, and are converged to about 5%, except beside narrow peaks and in dips. Those at the Fermi level are averaged over about 0.1 eV, so beside a steep edge they take in its tail.", "The rest of the states lies in shells that aren't named, such as most elements' outer s, or in no orbital, as between the atoms. Most metals' empty p shells aren't projected on, so their neighbours' counts and shares take in part of that weight.", "The remaining notes are on the crystal's structure and ground state.", "r²SCAN puts the magnetic metals Cr, Fe and Co too low in energy beside many of their compounds, so one that has been made can seem unstable, most of all where that element is among its competing phases.", "r²SCAN can give a metal moments that are too large, or that the real one lacks, and can choose the wrong order."], "structure": {"cell": {"a": 4.022, "b": 11.946, "c": 11.464}, "sites": [["Fe", "4c", 0, 0.3414, 0.25], ["Fe", "8f", 0, 0.1535, 0.1391], ["Fe", "8f", 0, 0.4701, 0.637], ["Ga", "4a", 0, 0, 0], ["Ga", "8f", 0, 0.3289, 0.0228], ["Ge", "4c", 0, 0.718, 0.25], ["Ge", "4c", 0, 0.9615, 0.25]], "relaxed_in": "r²SCAN", "starting_structure": "a calculated one from the Open Quantum Materials Database"}, "values": {"filled_shells": {"Fe 3d": {"electrons_per_atom": 6.8, "centre_eV": -2.75, "lower_mark_eV": -4.8, "upper_mark_eV": -0.9}, "Ga 4s": {"electrons_per_atom": 1.2, "centre_eV": -6.91, "lower_mark_eV": -10.0, "upper_mark_eV": -2.9}, "Ga 4p": {"electrons_per_atom": 2.3, "centre_eV": -3.95, "lower_mark_eV": -9.0, "upper_mark_eV": -0.9}, "Ge 4s": {"electrons_per_atom": 1.4, "centre_eV": -9.46, "lower_mark_eV": -11.6, "upper_mark_eV": -3.9}, "Ge 4p": {"electrons_per_atom": 3.0, "centre_eV": -4.16, "lower_mark_eV": -7.5, "upper_mark_eV": -1.1}}, "states_at_the_fermi_level_per_eV_per_atom": 0.36, "mean_states_per_eV_per_atom_in_ranges_from_the_fermi_level": {"−1.5 to 0 eV": 0.63, "−0.3 to 0 eV": 0.39, "0 to 0.3 eV": 0.4, "0 to 1.5 eV": 0.69}, "shares_at_the_fermi_level_percent": {"Fe 3d": 68, "Ga 4p": 13, "Ge 4p": 10, "Ga 4s": 2, "Ge 4s": 1, "the rest": 5}, "states_at_the_fermi_level_per_eV_per_atom_of_its_element": {"Fe 3d": 0.49, "Ga 4s": 0.027, "Ga 4p": 0.16, "Ge 4s": 0.024, "Ge 4p": 0.18}}, "ground_state": {"method": "r²SCAN", "program": "our DFT code", "energy_above_hull_meV_per_atom": 45, "magnetic_order": "antiferromagnetic"}, "notes_on_the_results": {"notes": ["Within 1.5 eV of the Fermi level the density of states, per eV and atom and averaged over about 0.1 eV, is highest (1.10) at +1.35 eV. Within 1.5 eV of the Fermi level it is lowest (0.36) at the Fermi level.", "The remaining notes are on the crystal's structure and ground state.", "Against the structure on which the magnetic orders were first compared, the lowest one's relaxation shifts atoms by up to 0.11 Å."]}, "run_times": {"this_property": ["Our DFT code, r²SCAN single point with density of states (20 atoms, 243 k-points, 1,734-point k-mesh for the density of states, spin-polarised): 8.6 min on 16 vCPUs (AMD EPYC)."]}}